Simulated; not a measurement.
{"formula": "La6HfO12", "space_group": "R-3", "property": "orbital make-up of the electronic states", "method": {"name": "r²SCAN, with Löwdin's projections of the states", "program": "our DFT code", "known_error": "In our tests on 61 crystals, our DFT code and VASP agreed within 0.05 eV on a centre and 1 point on a share nine times in ten, but another choice of orbitals often changes a share by 10 to 60% of itself, and typically moves a centre by 0.1 eV, or by 0.3 for an early metal's d and 0.7 for a metal's p."}, "notes": ["Our DFT code projects the states on free atoms' orbitals, made orthogonal by Löwdin's method, and our own script averages over energy, so counts and shares are approximate.", "A shell's centre is the mean energy of the middle 80% of its filled states, over all its element's atoms, and its marks are the means around their 10% and 90% points. Its count includes its share of the bonds, so a formally empty shell has one too.", "What a shell has below the lowest energy that is counted, as in the 2s bands of N, O and F, is left out, so its count can be short.", "Energies are from the Fermi level, and states are counted down to −12 eV. A shell may have gaps between its marks, so its centre is a mean and needn't be a level. Weight in a distant band can pull a mark far out, and the centre too.", "Densities of states are of both spins, and are converged to about 5%, except beside narrow peaks and in dips. Those at the Fermi level are averaged over about 0.1 eV, so beside a steep edge they take in its tail.", "The rest of the states lies in shells that aren't named, such as most elements' outer s, or in no orbital, as between the atoms. Most metals' empty p shells aren't projected on, so their neighbours' counts and shares take in part of that weight.", "The d shell of La is wide enough to take in part of the neighbours' states, so its weight in the filled states and at the Fermi level can be too high.", "The f shell of La is empty in the free atom, so its count is mixed in from other states, and its weight in the filled states and at the Fermi level depends much on the projection.", "These states are calculated without spin–orbit coupling, which would split Hf 5d.", "The remaining notes are on the crystal's structure and ground state.", "Without a U, r²SCAN can turn an insulating oxide or halide with moments into a metal.", "r²SCAN can give a metal moments that are too large, or that the real one lacks, and can choose the wrong order."], "structure": {"cell": {"a": 10.412, "c": 9.898}, "sites": [["La", "18f", 0.0568, 0.2631, 0.657], ["Hf", "3a", 0, 0, 0], ["O", "18f", 0.0427, 0.2278, 0.4029], ["O", "18f", 0.0408, 0.1935, 0.8939]], "relaxed_in": "r²SCAN", "starting_structure": "a calculated one from the Alexandria database"}, "values": {"filled_shells": {"La 5d": {"electrons_per_atom": 1.1, "centre_eV": -1.97, "lower_mark_eV": -2.8, "upper_mark_eV": -0.8}, "La 4f": {"electrons_per_atom": 0.2, "centre_eV": -1.07, "lower_mark_eV": -2.2, "upper_mark_eV": -0.3}, "Hf 5d": {"electrons_per_atom": 1.7, "centre_eV": -2.28, "lower_mark_eV": -2.8, "upper_mark_eV": -1.3}, "O 2p": {"electrons_per_atom": 4.7, "centre_eV": -1.42, "lower_mark_eV": -2.6, "upper_mark_eV": -0.4}}, "states_at_the_fermi_level_per_eV_per_atom": 0.47, "mean_states_per_eV_per_atom_in_ranges_from_the_fermi_level": {"−1.5 to 0 eV": 1.23, "−0.3 to 0 eV": 0.88, "0 to 0.3 eV": 0.35, "0 to 1.5 eV": 0.07}, "shares_at_the_fermi_level_percent": {"O 2p": 89, "La 4f": 4, "La 5d": 3, "the rest": 4}, "states_at_the_fermi_level_per_eV_per_atom_of_its_element": {"La 5d": 0.038, "La 4f": 0.057, "Hf 5d": 0.01, "O 2p": 0.67}}, "ground_state": {"method": "r²SCAN", "program": "our DFT code", "energy_above_hull_meV_per_atom": 96, "magnetic_order": "ferromagnetic"}, "notes_on_the_results": {"notes": ["Within 1.5 eV of the Fermi level the density of states, per eV and atom and averaged over about 0.1 eV, is highest (1.50) at −0.60 eV. It stays above half of that from −2.83 to −0.12 eV, which reaches beyond those 1.5 eV. Within 1.5 eV of the Fermi level it is lowest (0.000) at the upper end of that range.", "The remaining notes are on the crystal's structure and ground state.", "The ground state's Fermi level lies about 0.2 eV below a gap of about 4.5 eV, with 2 holes between them for every 19 atoms."]}, "run_times": {"this_property": ["Our DFT code, r²SCAN single point with density of states (19 atoms, 6×6×6 k-mesh, 10×10×10 k-mesh for the density of states, spin-polarised): 99 s on 16 vCPUs (AMD EPYC)."]}}